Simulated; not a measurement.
{"formula": "CoGa2O4", "space_group": "Imma", "property": "the electronic and static permittivities, Born charges and optical vibrations at Γ", "method": {"name": "the dielectric response, starting from the crystal as relaxed in r²SCAN+U (U = 2.3 eV on Co)", "program": "our DFT code", "run_in": "PBEsol+U", "as_run": ["Perturbation theory here doesn't take r²SCAN+U with spin, so the crystal was relaxed again in PBEsol+U, with a U of 3.32 eV on Co. Its cell is then 0.1% smaller, and its gap on the k-mesh is 1.04 eV."], "by_quantity": ["birefringence: PBEsol+U, of the electrons alone, at long wavelengths, on the crystal relaxed again in that, with a U of 3.32 eV on Co; in size", "electronic permittivity, static permittivity: PBEsol+U, on the crystal relaxed again in that, with a U of 3.32 eV on Co", "refractive index: PBEsol+U, of the electrons alone, at long wavelengths, on the crystal relaxed again in that, with a U of 3.32 eV on Co"], "in_general": "Perturbation theory gives the electronic permittivity and Born charges, without dispersion corrections. Where it can't take the ground state's functional, the crystal is relaxed in another. Harmonic vibrations give the ions' part. Against measurements, r²SCAN's electronic permittivity was typically 5% off (HSE06's 2%), at worst 31% high or 66% low, and the top frequency 3%. Across 120 crystals, r²SCAN's static permittivity was typically 4% off below 20, and 21% above. Our DFT code gives the electrons' response and force constants. A repeat uses VASP. Our own scripts take slopes where VASP gives only forces or Berry phases, impose symmetry and sum rules, find the modes, and apply Gonze and Lee's formulas.", "caveats": ["In our tests on other crystals, without a U, PBEsol's electronic permittivity was typically 10% above measurement, and more at narrow gaps.", "The real crystal is a cubic spinel with somewhat over half its Co on octahedral sites, mixed with Ga, and the rest on tetrahedral ones. This is an ordered model with all of it on octahedral sites, in Imma, whose a and b axes lie at 45° to the cube's."]}, "notes": ["Our DFT code calculated the response to a field and the vibrations at Γ by perturbation theory in PBEsol+U, for the relaxed crystal, in its magnetic order."], "structure": {"cell": {"a": 5.794, "b": 5.935, "c": 8.356}, "sites": [["Co", "4c", 0.25, 0.25, 0.25], ["Ga", "4a", 0, 0, 0], ["Ga", "4e", 0, 0.25, 0.6345], ["O", "8h", 0, 0.0043, 0.235], ["O", "8i", 0.2349, 0.25, 0.9978]], "relaxed_in": "r²SCAN+U (U = 2.3 eV on Co)", "starting_structure": "a calculated one from the Alexandria database"}, "values": {"electronic_permittivity": 4.69, "static_permittivity": 11.4, "refractive_index": 2.167, "birefringence": 0.032, "lowest_optical_vibration_at_Γ_in_cm⁻¹": 136, "highest_vibration_at_Γ_without_the_longitudinal_shift_in_cm⁻¹": 688, "highest_vibration_at_Γ_with_the_longitudinal_shift_in_cm⁻¹": 688}, "notes_on_the_results": {"notes": ["Perturbation theory here doesn't take r²SCAN+U with spin, so the crystal was relaxed again in PBEsol+U, with a U of 3.32 eV on Co. Its cell is then 0.1% smaller, and its gap on the k-mesh is 1.04 eV. In our tests on other crystals, without a U, PBEsol's electronic permittivity was typically 10% above measurement, and more at narrow gaps.", "Electronic permittivity ε∞, with the ions held: 4.65 along a, 4.78 along b and 4.64 along c, with a mean of 4.69. Well below the gap and above the vibrations, the mean gives a refractive index of 2.167, and the birefringence is 0.032.", "Born charges in e, as means over directions: Co +2.06 (principal values +1.79, +2.18 and +2.20), Ga1 +3.25, Ga2 +3.06, O1 −2.06 (principal values −2.53, −1.90 and −1.76), O2 −2.12 (principal values −2.66, −1.94 and −1.76).", "Static permittivity, with the ions free and the cell held: 12.3 along a, 11.5 along b and 10.4 along c, with a mean of 11.4. Of the 6.69 that the ions add to the mean, 1.49 comes from the vibration at 368 cm⁻¹ (kinetic energy 63% O and 33% Co), 1.42 from that at 380 cm⁻¹ (64% O and 35% Ga) and 1.23 from that at 390 cm⁻¹ (70% O, 19% Co and 11% Ga). The lowest vibration that adds 0.1 or more is at 145 cm⁻¹ (67% Ga and 25% Co), and adds 0.10. The polar vibrations' mean frequency, weighted by what each adds and taken over inverse squares, is 323 cm⁻¹. That leaves out those under 145 cm⁻¹, which together add only 0.10.", "Optical vibrations at Γ, without the longitudinal shift, run from 136 to 688 cm⁻¹, and number 39. The lowest one's kinetic energy is 67% Ga and 26% Co, and the highest one's 100% O. With the field that a long polar wave brings, the polar vibrations reach 685 cm⁻¹ at most, so the highest frequency is still the 688 of one that isn't polar."]}, "run_times": {"this_calculation": ["Our DFT code, PBEsol+U single point, 2 runs (28 atoms, 36 k-points, spin-polarised): 19 to 22 s each on 4 vCPUs (AMD EPYC).", "Our DFT code, PBEsol+U single point (28 atoms, 150 k-points, spin-polarised): 50 s on 16 vCPUs (Intel Xeon).", "Our DFT code, PBEsol+U search for the lowest filling of the orbitals (28 atoms, 8 k-points, spin-polarised, light settings): 50 s on 4 vCPUs (AMD EPYC).", "Our DFT code, PBEsol+U relaxation (28 atoms, 36 k-points, spin-polarised, 6 steps): 49 s on 16 vCPUs (AMD EPYC).", "Our DFT code, PBEsol+U single point with band energies, 2 runs (28 atoms, 150 k-points, spin-polarised): 36 s (bands at 4 k-points) and 42 s (bands at 72 k-points) on 16 vCPUs.", "Our DFT code, PBEsol+U DFPT Γ-point phonons, permittivity and Born charges with their ground state (28 atoms, 90 k-points, 360-point k-mesh for the field's response in a reduced basis, spin-polarised): 2.1 h on 16 vCPUs (Intel Xeon).", "Together these used 34 vCPU-hours."]}}